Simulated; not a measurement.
{"formula": "ZrS3", "space_group": "P2_1/m", "property": "the electronic and static permittivities, Born charges and optical vibrations at Γ", "method": {"name": "the dielectric response, starting from the crystal as relaxed in LDA", "program": "our DFT code", "run_in": "LDA", "as_run": ["Our DFT code calculated the response to a field and the vibrations at Γ by perturbation theory in LDA, for the relaxed crystal. The k-mesh may be coarse for the vibrations. It wasn't refined further, since a small error in their forces would change the static permittivity by under 4%."], "by_quantity": ["birefringence: LDA, of the electrons alone, at long wavelengths; in size", "refractive index: LDA, of the electrons alone, at long wavelengths"], "in_general": "Perturbation theory gives the electronic permittivity and, except in most magnets, the Born charges. Where it can't take the ground state's functional, another stands in. Harmonic vibrations give the ions' part. Against measurements, r²SCAN's electronic permittivity was typically 5% off (HSE06's 2%), at worst 31% high or 66% low, and the top frequency 3%. Across 120 crystals, r²SCAN's static permittivity was typically 4% off below 20, and 21% above. Our DFT code gives the electrons' response and force constants. A repeat uses VASP. Our own scripts take slopes where runs give only forces or Berry phases, impose symmetry and sum rules, find the modes, and apply Gonze and Lee's formulas.", "caveats": ["In our tests r²SCAN's ε∞ was 7% above measurement in GaAs, but 29% in Cu₂O, whose band edge has d states."]}, "notes": ["Our DFT code calculated the response to a field and the vibrations at Γ by perturbation theory in LDA, for the relaxed crystal. The k-mesh may be coarse for the vibrations. It wasn't refined further, since a small error in their forces would change the static permittivity by under 4%."], "caution": "Some of these results are doubtful; see the notes after them.", "values": {"electronic_permittivity": 8.77, "static_permittivity": 11.8, "refractive_index": 2.961, "birefringence": 0.65, "lowest_optical_vibration_at_Γ_in_cm⁻¹": 76, "highest_vibration_at_Γ_without_the_longitudinal_shift_in_cm⁻¹": 509, "highest_vibration_at_Γ_with_the_longitudinal_shift_in_cm⁻¹": 509}, "structure": {"cell": {"a": 5.017, "b": 3.576, "c": 8.813, "beta": 97.1}, "sites": [["Zr", "2e", 0.2159, 0.25, 0.343], ["S", "2e", 0.0317, 0.25, 0.8317], ["S", "2e", 0.6187, 0.25, 0.8351], ["S", "2e", 0.7376, 0.25, 0.4441]], "relaxed_in": "LDA", "starting_structure": "a calculated one from the Materials Project"}, "notes_on_the_results": {"notes": ["Electronic permittivity ε∞, with the ions held: 10.35 along b, and from 6.59 to 9.37 in the plane of a and c, with a mean of 8.77. Well below the gap and above the vibrations, the mean gives a refractive index of 2.961, and the birefringence is 0.650. Light that passes straight through the layers has indices of 3.062 and 3.217, which differ by 0.155. In LDA, whose gaps are usually too narrow, the least direct gap is only 0.98 eV, so the index and the figures that follow from it may be too large. In our tests r²SCAN's ε∞ was 7% above measurement in GaAs, but 29% in Cu₂O, whose band edge has d states.", "Born charges in e, as means over directions: Zr +3.36 (principal values +1.98, +2.53 and +5.58), S1 −0.81 (principal values −1.55, −0.74 and −0.14), S2 −0.74 (principal values −1.59, −0.64 and +0.02), S3 −1.81 (principal values −2.44, −1.95 and −1.05).", "Static permittivity, with the ions free and the cell held: 17.3 along b, and from 7.11 to 10.9 in the plane of a and c, with a mean of 11.8. For a field straight across the layers it is 7.11. Of the 3.00 that the ions add to the mean, 2.11 comes from the vibration at 251 cm⁻¹ (kinetic energy 51% Zr and 49% S) and 0.35 from that at 321 cm⁻¹ (59% S and 41% Zr). The lowest vibration that adds 0.1 or more is at 216 cm⁻¹ (99% S), and adds 0.20. The polar vibrations' mean frequency, weighted by what each adds and taken over inverse squares, is 257 cm⁻¹. That leaves out those under 141 cm⁻¹, which together add only 0.09.", "Optical vibrations at Γ, without the longitudinal shift, run from 76 to 509 cm⁻¹, and number 21. The lowest one's kinetic energy is 89% S and 11% Zr, and the highest one's 98% S. With the field that a long polar wave brings, the highest frequency in any direction is 509 cm⁻¹."], "on_the_method": {"caveats": ["In LDA, whose gaps are usually too narrow, the least direct gap is only 0.98 eV, so the index and the figures that follow from it may be too large."]}}, "run_times": {"this_calculation": ["Our DFT code, LDA DFPT Γ-point phonons, permittivity and Born charges with their ground state (8 atoms, 150 k-points, further k-points of its own for the field's response): 24 s on 16 vCPUs (AMD EPYC)."]}}